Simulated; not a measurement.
{"formula": "Cu2HgSiSe3S", "space_group": "Cm", "property": "point defect", "of": {"defect": "P on Si's site"}, "method": {"name": "HSE06 supercell at one k-point, with the atoms held where r²SCAN left them after a search in PBEsol, and corrected for its size", "program": "VASP 6.6.1, with our DFT code for the band gap and the permittivities, and pydefect 0.10.1 for the correction", "known_error": "Twenty donors' levels were 0.13 eV from measured ones on average, but the eight deeper than 0.1 eV were 0.3 off and the worst 1.2."}, "notes": ["Only the nearest neighbours are listed, so longer bonds may be left out.", "A shallow level's depth isn't the hybrid's own, since the model takes its mass and permittivity from the study in r²SCAN.", "The remaining notes are on the crystal's structure and ground state.", "r²SCAN puts Cu's and Ag's filled d levels too high, so such a compound's gap is typically 0.6 to 1.1 eV too narrow, and can close."], "caution": "Some of these results are doubtful; see the notes after them.", "values": {"host_band_gap_eV": 1.08, "stable_charges": [1, 0], "transition_levels": [{"charges": "+1/0", "above_valence_band_eV": 1.08, "below_conduction_band_eV": 0.0, "kind": "shallow donor"}]}, "structure": {"cell": {"a": 8.026, "b": 8.051, "c": 6.669, "beta": 126.51}, "sites": [["Cu", "4b", 0, 0.2351, 0], ["Hg", "2a", 0.501, 0, 0.4883], ["Si", "2a", 1.0006, 0, 0.4774], ["Se", "2a", 0.6435, 0, 0.2122], ["Se", "4b", 0.1289, 0.2204, 0.7511], ["S", "2a", 0.0912, 0, 0.2314]], "relaxed_in": "r²SCAN", "starting_structure": "a calculated one from the Open Quantum Materials Database"}, "ground_state": {"method": "r²SCAN", "program": "our DFT code", "energy_above_hull_meV_per_atom": 11, "magnetic_order": "none"}, "notes_on_the_results": {"notes": ["Charges from +1 to −1 were calculated, in a supercell of 48 atoms whose images lie 10.5 Å apart. There, at one mean-value k-point, away from Γ, VASP relaxed eleven defect structures with PBEsol, and then, with r²SCAN, the best at each charge that the defect held. A relaxation stops, often at its first step in the second functional, once it is predicted to gain under 4 meV more in the first or 8 meV in the second, and that gain is counted. One that runs out of steps may have up to 50 meV left. The size correction (after Kumagai and Oba) uses a static permittivity of 11.7 to 16.2 by axis, from our DFT code's perturbation theory with r²SCAN. That functional gives this crystal a direct gap of only 0.37 eV, so the permittivity is a rough one, from a coarse k-mesh that avoids the points of high symmetry.", "VASP then ran HSE06 on three of the defect's structures and on the perfect cell, with the atoms held. Those are the states that were stable in r²SCAN or might become so, and the hybrid hasn't tested any other charge. The valence-band top is the perfect cell's highest level, moved by r²SCAN's step from its k-point to the true top, and the gap of 1.1 eV is HSE06's by our DFT code. These values leave out spin–orbit coupling, which narrows the ground state's gap by 0.02 eV.", "As the Fermi level rises through the gap, the defect's charge goes from +1 to 0. (+1/0) is shallow: no deeper state of its electron was found, and a hydrogen-like model with a calculated band mass of 0.13 free-electron masses binds it by under 0.01 eV. No negative state was found to be stable in the gap (though the crossing (+1/−1) lies only 0.28 eV inside the conduction band).", "Counting from the valence-band top, the study from r²SCAN's energies, in the same gap, has (+1/0) shallow, under 0.01 eV from the conduction-band bottom by a hydrogen-like model.", "At a charge of +1, it has 1 S at 2.13 Å and 3 Se at 2.27 to 2.31 Å, where Si had 1 S at 2.15 Å and 3 Se at 2.30 Å."]}, "run_times": {"this_property": ["Our DFT code, r²SCAN single point (8 atoms, 60 k-points): 10 s on 4 vCPUs (AMD EPYC).", "Our DFT code, HSE06 single point with band energies (8 atoms, 100 k-points, bands at 3 k-points): 93 s on 16 vCPUs (AMD EPYC).", "Our DFT code, r²SCAN single point with band energies (8 atoms, 5×5×5 k-mesh, bands at 4 k-points): 16 s on 4 vCPUs (AMD EPYC).", "Our DFT code, r²SCAN DFPT permittivity and Born charges with their ground state (8 atoms, 60 k-points): 2.7 min on 16 vCPUs (AMD EPYC).", "Our DFT code, r²SCAN DFPT Γ-point phonons with their ground state (8 atoms, 60 k-points): 16 min on 16 vCPUs (AMD EPYC).", "pydefect, finite-size charge corrections, 12 runs: 2 to 4 s each on 4 vCPUs (AMD EPYC), summing to 30 s.", "Its runs, timed or not, include those on the perfect crystal, and the semilocal search for the defect's structures."]}}